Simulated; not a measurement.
{"formula": "Ba4Ag3Ge20", "space_group": "Pm-3n", "property": "sound speeds, the Debye temperature, and rough estimates of the thermal conductivity", "method": {"name": "Christoffel's equation for sound, starting from the crystal as relaxed in SCAN", "program": "VASP 6.6.1", "in_general": "The elastic constants, from strained cells in the ground state's own method, give the speeds and the Debye temperature. Cahill's model gives the conductivity of a glass, and Slack's formula a rough one for the crystal, with no scattering calculated and the anharmonicity guessed from Poisson's ratio. In our test on 51 measured crystals, with r²SCAN's elastic constants, Slack's was typically off by a factor of 2.6, either way. The ground state's own program gives the stresses. Our own scripts fit the elastic constants to them, and apply the published formulas."}, "values": {"longitudinal_sound_speed_of_a_polycrystal_in_km/s": null, "shear_sound_speed_of_a_polycrystal_in_km/s": null, "Debye_mean_of_the_sound_speeds_in_km/s": null, "highest_sound_speed_in_any_direction_in_km/s": null, "lowest_sound_speed_in_any_direction_in_km/s": null, "acoustic_impedance_of_a_polycrystal_in_MRayl": null, "Debye_temperature_from_the_elastic_constants_in_K": null, "least_lattice_thermal_conductivity_at_300_K_by_Cahill's_model_in_W/(m_K)": null, "lattice_thermal_conductivity_at_300_K_by_Slack's_formula_in_W/(m_K)": null}, "structure": {"cell": {"a": 10.831}, "sites": [["Ba", "2a", 0, 0, 0], ["Ba", "6c", 0.25, 0, 0.5], ["Ag", "6d", 0.25, 0.5, 0], ["Ge", "16i", 0.1831, 0.1831, 0.1831], ["Ge", "24k", 0, 0.116, 0.3086]], "relaxed_in": "SCAN", "starting_structure": "a calculated one from the Materials Project"}, "notes_on_the_results": {"notes": ["Sound, from the elastic constants by VASP's SCAN: not settled, since a strained cell's calculation failed."]}, "run_times": {"this_calculation": ["The learned potential PET-OMat, finite-difference Hessian to precondition DFT's relaxation (54 atoms): 18 s on 4 vCPUs (AMD EPYC).", "VASP, SCAN relaxation in a fixed cell for the elastic constants, unfinished (54 atoms, 6×6×6 k-mesh): 1.9 h on 32 vCPUs (AMD EPYC).", "Together these used 60 vCPU-hours."]}}